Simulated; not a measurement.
{"formula": "SrLaIr", "space_group": "P2_1/m", "property": "optical response and colour of a metal", "method": {"name": "r²SCAN", "program": "dft", "known_error": "In our tests on 21 metals, its reflectance near 633 nm missed the measured one by 4 percentage points in the median, but by 19 to 28 in copper, TiN and AuAl₂, and in an earlier test by 38 in VN."}, "notes": ["The spectrum is that of independent particles, without local fields or spin–orbit coupling. The free electrons' damping isn't calculated, but taken as 0.1 eV. The transitions between bands are smeared by 0.1 eV, and their lifetimes, which would smooth peaks and dips, are left out.", "A reflectance is a flat surface's at normal incidence, and the colour is that of its mirror reflection in daylight. They and ε are means over polarisations. The film is free-standing and has that mean ε, and the sunlight is AM1.5G. The sphere is far smaller than the wavelength, and a value for a range is a mean over photon energy.", "r²SCAN misplaces the f levels of La, so the transitions from or to them are unreliable.", "The lowest plasmon is taken as the first energy at which ε₁ rises through zero with an ε₂ under 2, or under 5 if that zero is sharp. The strongest peak of energy loss can lie far higher. Over 8 eV ε₁ often grazes zero, so the plasmon can be many eV wide, and another zero could have counted. Its energy hasn't been tested against measurement."], "structure": {"cell": {"a": 5.554, "b": 4.667, "c": 7.674, "beta": 104.18}, "sites": [["Sr", "2e", 0.252, 0.25, 0.4286], ["La", "2e", 0.2351, 0.25, 0.9399], ["Ir", "2e", 0.6985, 0.25, 0.8147]], "relaxed_in": "r²SCAN", "starting_structure": "a calculated one from the Alexandria database"}, "values": {"unscreened_plasma_energy_of_free_electrons_eV": 2.38, "least_unscreened_plasma_energy_over_polarisations_eV": 1.86, "polarisation_of_plasmon_and_onset": "in the direction in which the crystal conducts best", "lowest_plasmon_eV": 10.7, "interband_onset_eV": null, "reflectance_percent": {"450 nm": 39, "550 nm": 38, "633 nm": 40, "650 nm": 42}, "permittivity_at_633_nm": {"ε1": 1.1, "ε2": 8.7}, "interband_ε2": {"0.5 eV": 49, "0.75 eV": 39, "1 eV": 31, "1.25 eV": 25, "1.5 eV": 15, "2 eV": 8.8, "3 eV": 9.8, "5 eV": 7.3}, "colour_CIELAB": {"L*": 68, "a*": 1, "b*": -1, "C*": 1}, "sunlight_absorbed_by_an_opaque_piece_percent": 49, "daylight_through_a_10_nm_film_percent": 41, "width_of_hyperbolic_range_eV": 0.0, "absorption_of_a_small_sphere_in_water_um2_per_um3": {"400 to 700 nm": 21, "700 to 1350 nm": 8.2}, "mean_interband_ε2_from_800_to_2500_nm": 31}, "ground_state": {"method": "r²SCAN", "program": "dft", "energy_above_hull_meV_per_atom": 23, "magnetic_order": "none"}, "notes_on_the_results": {"notes": ["The free electrons' plasma energy is 2.38 eV (2.7 at 4° from a, 2.5 along b and 1.9 nearly perpendicular to the ab plane). The plasmon is given for light polarised in the direction in which the crystal conducts best. That polarisation's ε₁ first rises through zero at 1.73 eV, but with an ε₂ of 9.1 that is too damped to count as a plasmon. The lowest zero that is sharp, or has little loss, is the plasmon at 10.70 eV.", "Up to 8 eV, the mean ε₂ of the transitions between bands has a local peak of 11 at 2.5 eV. For light polarised in the direction in which the crystal conducts best, the ε₂ of the transitions between bands is already over 1 at 0.3 eV, the lowest energy that is looked at, so no onset is given. A clear window, in which it stays under 1 just above the plasmon, is looked for only where the plasmon lies under 5 eV.", "At 633 nm, by axis, ε is −1.5 + 7.8i along b, −1.3 + 8.6i nearly perpendicular to the ab plane and 6.0 + 9.8i at 7° from a. Depending on the polarisation, the reflectance runs from 36 to 43%, a contrast of 7 points.", "The absorption of a small sphere of it in water has no strong, clear peak between 0.5 and 5 eV, but rises to 70 μm² per μm³ by 5 eV. The sphere's plasmon needs ε₁ near −3.5 and a small ε₂.", "From 2.67 eV to 4.51 eV, ε₁ is negative for one polarisation and positive for another, and that is the widest of several such stretches. But to count as hyperbolic it has to be larger in size than ε₂ in both, and no such range is 0.05 eV wide. Within that stretch it comes nearest at 3.36 eV, where ε is −3.2 + 10i along a and 3.1 + 7.8i along b."]}, "run_times": {"this_property": ["r²SCAN single point with independent-particle optics (6 atoms, 288 k-points, 96 empty bands): 65 min on 4 vCPUs (AMD EPYC)."]}}